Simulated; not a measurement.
{"formula": "Ag8GeS6", "space_group": "Pna2_1", "property": "an insulator's quasiparticle gap, as photoemission measures it", "method": {"name": "G₀W₀, starting from the crystal as relaxed in r²SCAN", "program": "dft", "settings": {"start": "HSE06"}, "as_run": ["G₀W₀ from HSE06, by the DFT code, on the structure that r²SCAN relaxed in the DFT code, with the screening's full dependence on frequency and without spin–orbit coupling or phonons."], "by_quantity": ["band gap, least direct gap: G₀W₀ from HSE06"], "in_general": "One step of many-body perturbation theory corrects a starting functional's band edges for screened exchange and correlation. Excitons, phonons and spin–orbit coupling, which usually lower absorption edges, are left out. Started from r²SCAN it averaged 0.1 eV above 24 simple solids' measured gaps, and started from HSE06 0.3, scattering by 0.2. Those tests extrapolated the basis, where this calculation takes the DFT code's correction for it, and their errors needn't hold where compact d or f levels form a band edge. The DFT code calculates the quasiparticle levels. Our own scripts extrapolate them in k-points, apply the DFT code's correction for the incomplete basis, interpolate the corrections onto the crystal's denser bands, and for heavy atoms may estimate spin–orbit coupling from its effect in r²SCAN."}, "notes": ["G₀W₀ from HSE06, by the DFT code, on the structure that r²SCAN relaxed in the DFT code, with the screening's full dependence on frequency and without spin–orbit coupling or phonons."], "caution": "Some of these results are doubtful; see the notes after them.", "values": {"band_gap_by_G₀W₀_from_HSE06_in_eV": 1.9, "least_direct_gap_by_G₀W₀_from_HSE06_in_eV": 1.9, "excess_of_the_least_direct_gap_over_the_band_gap_by_G₀W₀_from_HSE06_in_eV": 0}, "structure": {"cell": {"a": 15.187, "b": 7.489, "c": 10.618}, "sites": [["Ag", "4a", 0.0137, 0.0175, 0], ["Ag", "4a", 0.059, 0.2337, 0.2236], ["Ag", "4a", 0.0683, 0.5725, 0.9048], ["Ag", "4a", 0.0911, 0.6064, 0.5825], ["Ag", "4a", 0.1324, 0.2698, 0.7582], ["Ag", "4a", 0.2234, 0.0057, 0.9714], ["Ag", "4a", 0.2305, 0.8765, 0.5755], ["Ag", "4a", 0.2407, 0.6353, 0.7945], ["Ge", "4a", 0.1234, 0.7317, 0.2372], ["S", "4a", 0.004, 0.7274, 0.1164], ["S", "4a", 0.1139, 0.8259, 0.7549], ["S", "4a", 0.1204, 0.2709, -0.0056], ["S", "4a", 0.1217, 0.4942, 0.3631], ["S", "4a", 0.1276, 0.9727, 0.3612], ["S", "4a", 0.2402, 0.7286, 0.1125]], "relaxed_in": "r²SCAN", "starting_structure": "a measured one from the Crystallography Open Database"}, "notes_on_the_results": {"notes": ["Band gap by G₀W₀: 1.90 eV, direct, at Γ.", "In HSE06, G₀W₀'s two edge states lie 1.54 eV apart. With bare exact exchange in place of HSE06's exchange and correlation they would lie 7.4 eV apart, so screening takes back 5.5 eV. The quasiparticles' weights Z are 0.78 at the top and 0.80 at the bottom.", "Convergence: 4 k-points, with the screening and the empty bands cut off at 100 eV, give an unconverged 1.62 eV between the final edge states. Extrapolating the mesh, from 2 and 4 points, changes that by +0.03 eV. The DFT code's own correction for the incomplete basis, taken from two further runs on that finer mesh, one without it and one with it and with the program's own choice of bands and screening cutoff, changes those states' separation by +0.25 eV. The numerical error is about ±0.25 eV, mostly from the basis. That error's share from the basis isn't measured for this crystal, but is taken as 40% of the correction, and at least 0.25 eV.", "The compact d levels of Ag converge very slowly with the basis in GW, so where they form a band edge, the gap rests on the DFT code's correction for that basis, and may be off by a few tenths of an eV. Spin–orbit coupling changes r²SCAN's gap by under 0.02 eV."], "on_the_method": {"caveats": ["The compact d levels of Ag converge very slowly with the basis in GW, so where they form a band edge, the gap rests on the DFT code's correction for that basis, and may be off by a few tenths of an eV.", "The numerical error is about ±0.25 eV, mostly from the basis. That error's share from the basis isn't measured for this crystal, but is taken as 40% of the correction, and at least 0.25 eV."], "uncertainty_of_the_calculation": {"band gap": "0.25 eV"}}}, "run_times": {"this_calculation": ["G₀W₀@HSE06 quasiparticle energies with their ground state, 2 runs (60 atoms, 3,146 bands, 100 eV screening cutoff): 4.2 min (2 k-points) and 9.3 min (4 k-points) on 60 vCPUs (AMD EPYC).", "G₀W₀@HSE06 quasiparticle energies without the basis correction, with their ground state (60 atoms, 4 k-points, 3,146 bands, 100 eV screening cutoff): 10 min on 60 vCPUs (Intel Xeon).", "G₀W₀@HSE06 quasiparticle energies with the basis correction, with their ground state (60 atoms, 4 k-points, 1,951 bands, 101 eV screening cutoff): 9.7 min on 60 vCPUs (Intel Xeon).", "r²SCAN+SOC single point with band energies (60 atoms, 12 k-points, with a search for the band edges over many further k-points): 4.9 min on 16 vCPUs (Intel Xeon).", "Together these used 35 vCPU-hours."]}}